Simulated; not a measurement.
{"title": "Diffusion of Nb through CsCl-type RuSi, by Si vacancies", "series": ["Guests in CsCl-type RuSi, on the Si site", "Nb in silicides, on a non-metal's site"], "method": "Plane-wave PAW DFT in our DFT code, in a neutral periodic cell of the ideal crystal, of fixed size, at 0 K, with no zero-point energy or spin–orbit coupling. The learned potential PET-OMat-S 1.0 proposed starting structures, and gives none of the values. r²SCAN relaxed them with quicker settings: a 2×2×2 k-mesh, a smearing of 0.2 eV, coarser grids, larger cores for a host's late metals, and plane waves that fade out around 390 eV. r²SCAN's energies are single points at those structures, on a 6×6×6 mesh (interpolated from a coarser one) with that cutoff at 450 eV and a search for lower electronic and magnetic states, and are extrapolated from a smearing of 0.1 eV to none. PBEsol, RPBE and optB86b-vdW gave single points on the coarse mesh, with spin only where r²SCAN has moments and with those structures stretched to each one's own lattice, and take r²SCAN's correction for the mesh.", "search": "The potential found 14 forms and tried 67 paths between them. r²SCAN then made 13 relaxations, screened the saddles that could matter by single points, and made 3 climbing-image elastic bands, from bent starts. No saddle's vibrations were calculated. The search allows one vacancy, within 5.3 Å of the guest, and at most one host atom on a wrong site, so it leaves out clusters of vacancies. This is diffusion through the perfect lattice, while in a real film grain boundaries are often much faster.", "definitions": "The migration barrier is the highest saddle of the lowest path found on which the guest can travel without end, over the defect's lowest form. The pair has to travel as a whole, so the vacancy must also get round the guest, or leave it and come back. A binding energy is positive where the two attract. The activation energies are the highest saddle over the lone guest on its site, with and without the cost of making the vacancy, and hold at low temperature while few guests are paired. But where a vacancy costs less than the binding energy, most guests on these sites are paired in equilibrium, so the one with equilibrium vacancies counts from the pair, and equals the migration barrier. Clusters aren't allowed for. A guest that prefers another sort of site has to pay that difference too. A removed host atom goes to a reservoir at either of two limits. Each is where the host meets that pure element (hexagonal close-packed Ru; diamond-cubic Si) or, if that comes first, where the other element's vacancies cost nothing. Each method has its own limits, which are named as in r²SCAN. These are outer bounds, which ignore antisites, the host's other compounds and any that the guest would form. A relaxation volume is by how much the defect would swell a free crystal, and directions are on the conventional cell's three axes.", "known_errors": "Against measurements, the main method's activation energies with equilibrium vacancies, taken at a pure element's chemical potential or midway between the two and not at these records' narrower limits, were 51% off on average (2.25 eV, and at worst 101% too high, for Mo in MoSi₂) for 10 cases in TiC, ZrC, NbC, NiAl, MoSi₂, TiSi₂, CoSi₂ and TiN, and 9 were too high. That misses our mark for the values. The other functionals erred alike. The cell's size and the search's limits explain a part. The rest, which wasn't tested, is probably that real samples are off stoichiometry, and diffuse by clusters of defects or along boundaries. So diffusion in a real film may be many decades faster. The barrier wasn't checked apart from the other terms. In tests, a final mesh 1.6 times as dense moved 9 barriers by 0.01 eV on average (0.4% of their size, and 0.03 eV at most), and 21 vacancies' formation energies by 0.03 eV on average (1.4% of their size, and 0.13 eV at most). Cells of twice the size moved 14 barriers by 0.09 eV on average (3.0% of their size, and 0.39 eV at most), and 12 vacancies' formation energies by 0.07 eV on average (2.3% of their size, and 0.29 eV at most). VASP in our DFT code's place moved 7 barriers by 0.01 eV on average (0.3% of their size, and 0.02 eV at most), and 4 vacancies' formation energies by 0.01 eV on average (0.3% of their size, and 0.02 eV at most). The search can miss a lower path or form. Of 53 routes that a test searched again, twice as hard and with other potentials, 4 ended with a saddle or a resting form over 0.1 eV lower, and 2 with one that much higher, by up to 23% of the barrier. Binding energies are less sure in proportion. The denser mesh moved 7 of them by 0.03 eV on average (9% of their size, and 0.06 eV at most), and the larger cells moved 10 by 0.04 eV (10%, and 0.14 eV at most).", "doubts": ["Some of these results are doubtful; see the notes after them."], "host": {"name": "CsCl-type RuSi", "structure": "CsCl type", "space_group": "Pm-3m (221)", "r²SCAN lattice constants, Å": [2.914, 2.914, 2.914], "r²SCAN bulk modulus, GPa": 279, "supercell": "108 sites, at least 12.36 Å from their images", "formation energy, eV per atom": {"r²SCAN": -0.65, "PBEsol": -0.71, "RPBE": -0.6, "optB86b-vdW": -0.59}, "r²SCAN mean Bader charges, e": {"Ru": -0.78, "Si": 0.78}, "r²SCAN chemical potentials, in eV from the pure elements'": {"Si-rich": {"Ru": -1.3, "Si": 0.0}}}, "values": {"migration barrier, eV": {"r²SCAN": 4.2, "PBEsol": 4.09, "RPBE": 3.74, "optB86b-vdW": 3.86}, "vacancy's formation energy, eV": {"against pure Si": {"PBEsol": 0.92, "RPBE": 0.47, "optB86b-vdW": 0.6}, "Ru-rich (where Si vacancies cost nothing)": {"r²SCAN": 0.0, "PBEsol": 0.0, "RPBE": 0.0, "optB86b-vdW": 0.0}, "Si-rich": {"PBEsol": 0.92, "RPBE": 0.47, "optB86b-vdW": 0.6}}, "activation energy with equilibrium vacancies, eV": {"Ru-rich (where Si vacancies cost nothing)": {"r²SCAN": 4.2, "PBEsol": 4.09, "RPBE": 3.74, "optB86b-vdW": 3.86}, "Si-rich": {"r²SCAN": 4.2, "PBEsol": 4.69, "RPBE": 3.86, "optB86b-vdW": 4.1}}, "binding energy of the lowest pair, eV": {"r²SCAN": 0.3, "PBEsol": 0.32, "RPBE": 0.35, "optB86b-vdW": 0.36}, "activation energy at a fixed concentration of vacancies, eV": {"r²SCAN": 3.91, "PBEsol": 3.76, "RPBE": 3.39, "optB86b-vdW": 3.5}, "r²SCAN binding energy of a pair 5.05 Å apart, eV": 0.3, "the path's highest hop that moves the guest": {"in which": "the guest moves 2.79 Å", "its top over the lowest pair, eV": {"r²SCAN": 4.2, "PBEsol": 4.09, "RPBE": 3.74, "optB86b-vdW": 3.86}}, "directions": "That barrier is for travel in all three dimensions."}, "rates": {"about": "Each is log₁₀ of a rate in s⁻¹, as ν exp(−E/kT) with that functional's energy. ν is 5.1 THz, the frequency in a sine-shaped well of the limiting hop's r²SCAN height, length and mass. That leaves out the entropy and the number of equivalent hops, which can add two or more decades, and an error of 0.1 eV is 0.75 decades at 400 °C.", "one pair's passages over the highest saddle": {"100 °C": {"r²SCAN": -44.1, "PBEsol": -42.5, "RPBE": -37.8, "optB86b-vdW": -39.4}, "400 °C": {"r²SCAN": -18.8, "PBEsol": -17.9, "RPBE": -15.3, "optB86b-vdW": -16.2}, "800 °C": {"r²SCAN": -7.0, "PBEsol": -6.5, "RPBE": -4.9, "optB86b-vdW": -5.4}}}, "the lowest form, in r²SCAN": {"form": "The guest is on a site of Si, 0.03 Å from its centre. Empty site: Si (5.0 Å from the guest).", "guest's nearest atoms' distances, Å": {"Ru": [2.54, 2.58, 2.58, 2.58, 2.6, 2.6, 2.6, 2.62], "Si": [2.91, 2.91, 2.91, 2.94, 2.94, 2.94]}, "guest's Bader charge, e": 1.43, "guest's Bader volume, Å³": 10.9, "guest's moment, μB": 0.0, "relaxation volume, Å³": 1.2, "atoms around the guest (x y z from it, Å)": "Ru 1.47 -1.47 1.47; Ru 1.48 -1.48 -1.51; Ru 1.48 1.51 1.48; Ru -1.51 -1.48 1.48; Ru -1.51 1.51 1.48; Ru 1.48 1.51 -1.51; Ru -1.51 -1.48 -1.51; Ru -1.51 1.51 -1.51; Si 2.91 0.01 -0.01; Si -0.01 -2.91 -0.01; Si -0.01 0.01 2.91; Si -0.02 0.02 -2.94; Si -2.94 0.02 -0.02; Si -0.02 2.94 -0.02"}, "the highest saddle, in r²SCAN": {"on a hop in which": "the guest moves 2.79 Å", "guest's nearest atoms' distances, Å": {"Ru": [2.3, 2.42, 2.42, 2.64], "Si": [2.92, 2.92, 2.92, 2.92]}, "guest's Bader charge, e": 1.35, "guest's Bader volume, Å³": 13.4, "guest's moment, μB": 0.0, "relaxation volume, Å³": 7.8, "atoms around the guest (x y z from it, Å)": "Ru 0.00 1.62 -1.63; Ru 0.00 1.21 2.09; Ru 0.00 -2.09 -1.22; Ru 0.00 -1.86 1.87; Si -1.39 2.54 0.32; Si 1.39 2.54 0.32; Si 1.38 -0.33 -2.55; Si -1.38 -0.33 -2.55; Ru -2.83 1.16 -1.16; Ru 2.83 1.16 -1.16"}, "path": {"about": "Energies here are r²SCAN's with the quicker settings, over form A, which is the lowest with the final ones. These hops can be repeated without end, and each round advances the guest by 1.68 Å along [1 1 -1] on average.", "forms": {"A": {"energy, eV": 0.0, "form": "The guest is on a site of Si, 0.03 Å from its centre. Empty site: Si (5.0 Å from the guest)."}, "B": {"energy, eV": 0.03, "form": "The guest is on a site of Si, 0.02 Å from its centre. Empty site: Si (4.1 Å from the guest)."}, "C": {"energy, eV": 0.2, "form": "The guest is on a site of Si, 0.06 Å from its centre. Empty site: Si (2.8 Å from the guest)."}}, "hops": [{"from": "A", "to": "B", "in which": "an atom of Si moves 2.75 Å", "top, eV": 2.07}, {"from": "B", "to": "C", "in which": "an atom of Si moves 2.73 Å", "top, eV": 1.97}, {"from": "C", "to": "C", "in which": "the guest moves 2.79 Å", "top, eV": 4.1}, {"from": "C", "to": "B", "in which": "an atom of Si moves 2.73 Å", "top, eV": 1.97}, {"from": "B", "to": "A", "in which": "an atom of Si moves 2.75 Å", "top, eV": 2.07}]}, "notes_on_the_results": {"doubts": ["In r²SCAN the guest and a vacancy on the Si sites still attract by 0.30 eV when 5.05 Å apart. If that comes from the cell's size, that site's solution, binding and activation energies are off by up to as much."]}, "run_times": ["r²SCAN relaxation of the perfect supercell, in our DFT code (108 atoms): 90 s on 16 vCPUs (Intel Xeon).", "r²SCAN single points at the full cutoff, on the fine mesh with a search for lower electronic states, and on the coarse mesh, in our DFT code, 6 runs (107 to 108 atoms): 39 to 56 s each on one H100.", "single points in PBEsol, RPBE, optB86b-vdW, in our DFT code, 4 runs (107 to 108 atoms): 10 to 17 s each on one H100.", "relaxations of a reference crystal or molecule in each functional, in our DFT code, 8 runs (1 to 8 atoms): 4 to 13 s each on 8 vCPUs (AMD EPYC).", "a search for forms and paths with the learned potential PET-OMat-S 1.0, which only proposes structures (107 atoms): 597 s on 8 vCPUs (Intel Xeon).", "a stretch of the search for the lowest path, which is many r²SCAN relaxations and elastic bands, in our DFT code (107 atoms): 111 s on one H100.", "a search for single sites' forms with the learned potential PET-OMat-S 1.0, which only proposes structures, 2 runs (107 to 108 atoms): 48 to 144 s each on 4 vCPUs (AMD EPYC, Intel Xeon).", "r²SCAN relaxations of one site, in our DFT code, 2 runs (107 to 108 atoms): 81 to 109 s each on 8 vCPUs (AMD EPYC, AMD EPYC 9755)."]}